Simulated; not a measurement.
{"formula": "TlSr2ScBr8", "space_group": "P2/m", "property": "Bader charges", "method": {"name": "r²SCAN+rVV10, with Bader's analysis of the density", "program": "our DFT code", "known_error": "In our tests on over 100 crystals, our DFT code's and VASP's mean charges of an element differed by 0.01 e in the median, and by about 0.3 e at most, in perchlorates, where our DFT code's match a calculation with all the electrons."}, "notes": ["Sites are numbered by element in the order of the structure's list, and are given only where an element's atoms differ by 0.05 e or more.", "A Bader charge is not an oxidation state: in a salt it's usually smaller, and in an alloy it also counts how the atoms share the space.", "Our own script averages the atoms' charges, and gives any maximum of the density on a bond between two like atoms of a non-metal or metalloid to those atoms.", "The values leave out spin–orbit coupling.", "The remaining notes are on the crystal's structure and ground state.", "The gap of a halide in r²SCAN+rVV10 is typically 25 to 35% too narrow, by our tests."], "structure": {"cell": {"a": 6.627, "b": 9.182, "c": 6.93, "beta": 90.12}, "sites": [["Tl", "1a", 0, 0, 0], ["Sr", "2l", 0.5, 0.2539, 0.5], ["Sc", "1b", 0, 0.5, 0], ["Br", "2m", 0.2521, 0, 0.6209], ["Br", "2n", 0.2305, 0.5, 0.6742], ["Br", "4o", 0.2353, 0.2956, 0.1429]], "relaxed_in": "r²SCAN+rVV10", "starting_structure": "a calculated one from the Alexandria database"}, "values": {"mean_charges_e": {"Tl": 0.7, "Sr": 1.6, "Sc": 1.94, "Br": -0.73}, "charges_of_unlike_sites_e": {"Br1": -0.76, "Br2": -0.75, "Br3": -0.71}, "mean_basin_volumes_Å3": {"Tl": 31.9, "Sr": 20.1, "Sc": 10.5, "Br": 41.2}}, "ground_state": {"method": "r²SCAN+rVV10", "program": "our DFT code", "energy_above_hull_meV_per_atom": 86, "magnetic_order": "none"}, "notes_on_the_results": {"notes": ["The basins leave out 2% of the cell, where the density is under 0.001 electrons per bohr³."]}, "run_times": {"this_property": ["Our DFT code, r²SCAN+rVV10 single point with Bader charges (12 atoms, 96 k-points): 8 s on 16 vCPUs (AMD EPYC)."]}}